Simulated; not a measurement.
{"formula": "MgSc2SnO6", "space_group": "R3", "property": "effective masses", "method": {"name": "r²SCAN without spin–orbit coupling or phonons, as the bare bands' conductivity masses, averaged over each edge's carriers at 300 K", "program": "The DFT code and BoltzTraP2 26.3.1", "known_error": "We have no test on bands as narrow as its holes', whose masses depend strongly on the functional, and whose real carriers often hop as small polarons, while in our tests the electrons' masses of 12 semiconductors were 8% off HSE06's."}, "notes": ["A carrier's mass is the harmonic mean over directions.", "The distance to the next band is the least at one k-point, among the states within 0.1 eV of the edge.", "Coordinates of k are in the reciprocal axes of the conventional cell.", "The remaining notes are on the crystal's structure and ground state.", "The gap in r²SCAN is typically 20 to 30% too narrow, by our tests."], "values": {"electron_mass_mₑ": 0.61, "electron_masses_by_direction_mₑ": {"in the ab plane": 0.63, "along c": 0.57}, "electron_density_of_states_mass_mₑ": 0.59, "effective_density_of_conduction_states_at_300_K_per_cm3": 1.1e+19, "conduction_bottom_at": "Γ", "distance_to_the_next_conduction_band_eV": 1.33, "hole_mass_mₑ": 4.6, "hole_masses_by_direction_mₑ": {"in the ab plane": 4.5, "along c": 4.9}, "hole_density_of_states_mass_mₑ": 16, "effective_density_of_valence_states_at_300_K_per_cm3": 1.5e+21, "valence_top_at": "near k = (0, 0, 0.5)", "distance_to_the_next_valence_band_eV": 0.0}, "structure": {"cell": {"a": 5.295, "c": 14.203}, "sites": [["Mg", "3a", 0, 0, 0], ["Sc", "3a", 0, 0, 0.2128], ["Sc", "3a", 0, 0, 0.7119], ["Sn", "3a", 0, 0, 0.5037], ["O", "9b", 0.0024, 0.704, 0.6043], ["O", "9b", 0.009, 0.3074, 0.1055]], "relaxed_in": "r²SCAN", "starting_structure": "a calculated one from the Alexandria database"}, "ground_state": {"method": "r²SCAN", "program": "dft", "energy_above_hull_meV_per_atom": 41, "magnetic_order": "none"}, "notes_on_the_results": {"notes": ["The valence band comes within 0.02 eV of its top at Γ too."]}, "run_times": {"this_property": ["r²SCAN single point with band energies, 2 runs (10 atoms, 98 k-points): 7 s (bands at 1 k-point) and 16 s (bands at 78 k-points) on 4 vCPUs (AMD EPYC).", "r²SCAN single point with band energies, 4 runs (10 atoms, 98 k-points): from 9 s (bands at 241 k-points) to 19 s (bands at 320 k-points) on 16 vCPUs (AMD EPYC), summing to 50 s.", "BoltzTraP2, band interpolation and Boltzmann transport (10 atoms, 6 bands, 583 irreducible k-points): 9 s on 4 vCPUs (AMD EPYC).", "Together these used 15 vCPU-minutes."]}}